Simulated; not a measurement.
{"formula": "Ba2La3Ti2Nb2O15", "space_group": "P-3c1", "property": "relaxed structure and formation energy", "method": {"name": "r²SCAN+U (U = 1.4 eV on Ti)", "program": "dft", "known_error": "On oxides and halides with a U in our tests, it missed measured formation enthalpies by 0.03 eV per atom and volumes by 1% on average. Its competing phases and elements may have used any of our builds. Put on one zero, their energies agreed within 0.13 meV per atom in nine of ten, but about one magnetic run in fifty ended in another state."}, "notes": ["A learned potential took the relaxation's first steps, and DFT finished it. No distortion of lower symmetry was looked for, except any that an order of spins or orbitals brings, so the crystal may be unstable against one.", "The hull is built from a list of measured and predicted phases of these elements, in the same method. Most of those were relaxed by a learned potential and then loosely by DFT, which in a few left the potential's cell as it was.", "The energies of the metals with a U, and of O₂, F₂ and Cl₂, each have a shift that is fitted to measured formation enthalpies.", "A label such as La1 counts that element's sites, in the structure's order.", "Our list of phases has no other structure of this formula, so none was compared.", "The relaxed crystal is itself among the listed phases, one from the Materials Project.", "r²SCAN+U can choose the wrong magnetic order, or give one to a crystal that really has none.", "A U can give moments to a compound with one d electron that really has none, as it does the metal SrVO₃, and VO₂, whose ions really pair."], "caution": "Some of these results are doubtful; see the notes after them.", "structure": {"cell": {"a": 5.693, "c": 22.997}, "sites": [["Ba", "4d", "1/3", "2/3", 0.0368], ["La", "2a", 0, 0, 0.25], ["La", "4d", "1/3", "2/3", 0.3539], ["Ti", "4d", "1/3", "2/3", 0.2029], ["Nb", "4c", 0, 0, 0.0976], ["O", "6f", 0.4367, 0, 0.25], ["O", "12g", 0.0976, 0.3234, 0.6579], ["O", "12g", 0.1294, 0.3367, 0.439]], "relaxed_in": "r²SCAN+U (U = 1.4 eV on Ti)", "before_relaxation": {"source": "a calculated one from the Materials Project", "space_group": "P-3c1", "cell": {"a": 5.722, "c": 23.381}, "sites": [["Ba", "4d", "1/3", "2/3", 0.0368], ["La", "2a", 0, 0, 0.25], ["La", "4d", "1/3", "2/3", 0.356], ["Ti", "4d", "1/3", "2/3", 0.2036], ["Nb", "4c", 0, 0, 0.0988], ["O", "6f", 0.441, 0, 0.25], ["O", "12g", 0.1019, 0.3264, 0.6581], ["O", "12g", 0.1359, 0.3405, 0.439]]}}, "values": {"formation_energy_eV_per_atom": -3.495, "energy_above_hull_meV_per_atom": 10, "band_gap_eV": 0.0, "states_at_fermi_level_per_eV_per_atom": 0.04, "unenhanced_sommerfeld_coefficient_mJ_per_K2_per_mol_of_atoms": 0.1, "density_g_per_cm3": 6.24, "volume_Å3_per_atom": 13.45, "magnetic_order": "ferromagnetic", "kind_of_order_is_decided_in_this_method": false, "net_moment_μB_per_formula_unit": 1.0, "dimensions_of_bonding": 3, "is_polar": false, "nearest_neighbours_Å": {"Nb–O": 1.87, "Ti–O": 2.0, "La–O": 2.49, "Ba–O": 2.68}, "neighbours": {"Ba": "12 O at 2.68 to 3.28 Å [distorted BaO₁₂ anticuboctahedron]", "La1": "9 O (3 at 2.49 and 6 at 2.68 Å) [3 more O at 3.21 Å]", "La2": "9 O (3 at 2.50, 3 at 2.55 and 3 at 2.92 Å) [3 more O at 3.22 Å]", "Ti": "6 O (3 at 2.00 and 3 at 2.02 Å) [TiO₆ octahedron, angles 85 to 96°]", "Nb": "6 O (3 at 1.87 and 3 at 2.14 Å) [NbO₆ octahedron, uneven bonds, angles 83 to 101°]", "O1": "2 Ti at 2.00 Å (159° apart) and 3 La (1 at 2.49 and 2 at 2.92 Å)", "O2": "1 Ti at 2.02 Å, 1 Nb at 2.14 Å (Ti–O–Nb 158°), 2 La at 2.50 and 2.68 Å and 1 Ba at 3.28 Å", "O3": "1 Nb at 1.87 Å, 1 La at 2.55 Å and 3 Ba (1 at 2.68, 1 at 2.78 and 1 at 3.12 Å)"}, "shortest_distances_of_other_pairs_Å": {"La–Ti": 3.46, "La–Nb": 3.47, "Ba–Nb": 3.57, "Ba–Ba": 3.7, "Ba–Ti": 3.82, "Ti–Ti": 3.94}, "lowest_mixture_of_other_formulas": [{"formula": "Ba2TiNbO6", "space_group": "Fm-3m", "share_of_atoms": 0.417, "formation_energy_eV_per_atom": -3.323, "structure_is_from": "Alexandria"}, {"formula": "La3NbO7", "space_group": "Pnma", "share_of_atoms": 0.229, "formation_energy_eV_per_atom": -3.672, "structure_is_from": "the Materials Project"}, {"formula": "La2Ti2O7", "space_group": "P2_1", "share_of_atoms": 0.229, "formation_energy_eV_per_atom": -3.661, "structure_is_from": "the Materials Project"}, {"formula": "LaNbO4", "space_group": "C2/c", "share_of_atoms": 0.125, "formation_energy_eV_per_atom": -3.523, "structure_is_from": "the Materials Project"}], "energy_above_that_mixture_meV_per_atom": 10}, "notes_on_the_results": {"notes": ["The states at the Fermi level are averaged over about 0.1 eV. Its bands overlap so little that this average may be what gives it most of them, so they and the Sommerfeld coefficient are only rough.", "Through its 12 O, Ba shares faces with 3 Ba, 4 La, 1 Ti and 3 Nb, and corners with 6 Ba, 3 La and 3 Nb. Through its 9 O, La1 shares faces with 2 Nb, edges with 6 La and 6 Ti, and corners with 6 Ba. Through its 9 O, La2 shares faces with 4 Ba and 1 Ti, edges with 3 La, 3 Ti and 3 Nb, and corners with 3 La. Through its 6 O, Ti shares faces with 1 Ba and 1 La, edges with 6 La, and corners with 3 Ti (Ti–O–Ti 159°) and 3 Nb. Through its 6 O, Nb shares faces with 3 Ba and 1 La, edges with 3 La, and corners with 3 Ba and 3 Ti.", "The formation energy is relative to bcc Ba, double hcp La, Ti's fitted energy, bcc Nb and O₂'s fitted energy.", "The magnetic order is undecided, since the lowest states are too close to rank with confidence.", "Occupations of the d shells' natural orbitals, out of 1 for each spin, with U = 1.4 eV on Ti: Ti, majority 0.56, 0.26 × 2, 0.15 × 2 and minority 0.25 × 2, 0.13 × 2, 0.11.", "The electrons with a U may settle in several states, and this is the lowest that a search found in this cell.", "Any gap is under 0.05 eV, as the valence and conduction bands touch or nearly do.", "The crystal comes out as a metal with its U, which suits insulators: a U favours moments, and an order of charges or orbitals that would open a gap can be missed."]}, "run_times": {"relaxation_and_ground_state": ["The learned potential PET-MAD, first guess at the structure, which DFT may not use (48 atoms): 13 s on 4 vCPUs (Intel Xeon).", "r²SCAN+U single point, 4 runs (48 atoms, 16 k-points, spin-polarised): from 22 s (light settings) to 2.2 min on 4 vCPUs, summing to 4.3 min.", "r²SCAN+U single point (48 atoms, 96 k-points, spin-polarised): 4 s on one H100 GPU.", "r²SCAN+U single point, 2 runs (48 atoms, spin-polarised): 38 s (225 k-points) and 89 s (300 k-points) on 16 vCPUs.", "r²SCAN+U single point (96 atoms, 150 k-points, spin-polarised): 5.0 min on 32 vCPUs (AMD EPYC).", "r²SCAN+U search for the lowest filling of the orbitals (48 atoms, 9 k-points, spin-polarised, light settings): 5.3 min on 16 vCPUs (AMD EPYC).", "r²SCAN+U search for the lowest filling of the orbitals (48 atoms, 9 k-points, spin-polarised, light settings): 1.9 min on 4 vCPUs (AMD EPYC 7R43).", "r²SCAN+U relaxation (48 atoms, 36 k-points, spin-polarised, 8 steps): 2.2 min on 4 vCPUs (Intel Xeon 6975P-C).", "r²SCAN+U relaxation (48 atoms, 98 k-points, spin-polarised, 2 steps): 5 s on one H100 GPU.", "r²SCAN+U relaxation (96 atoms, 18 k-points, spin-polarised, 7 steps): 3.0 min on 16 vCPUs (AMD EPYC).", "r²SCAN+U single point, 10 runs: from 7 s (48 atoms, 72 k-points, light settings) to 5.5 min (96 atoms, 150 k-points, spin-polarised) on 16 vCPUs, summing to 14 min.", "r²SCAN+U single point, 2 runs (48 atoms, 72 k-points, spin-polarised, light settings): 50 s to 3.3 min each on 16 vCPUs.", "r²SCAN+U relaxation (96 atoms, 18 k-points, spin-polarised, 7 steps): 4.2 min on 16 vCPUs (Intel Xeon).", "r²SCAN+U single point with band energies, 4 runs (48 atoms, 300 k-points, spin-polarised): from 5 s (bands at 8 k-points) to 7 s (bands at 52 k-points) on one H100 GPU, summing to 23 s.", "Together these used 12 vCPU-hours and 32 s of an H100."]}}